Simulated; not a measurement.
{"formula": "BaSrCl2F2", "space_group": "P4mm", "property": "Bader charges", "method": {"name": "r²SCAN, with Bader's analysis of the density", "program": "our DFT code", "known_error": "In our tests on over 100 crystals, our DFT code's and VASP's mean charges of an element differed by 0.01 e in the median, and by about 0.3 e at most, in perchlorates, where our DFT code's match a calculation with all the electrons."}, "notes": ["A Bader charge is not an oxidation state: in a salt it's usually smaller, and in an alloy it also counts how the atoms share the space.", "Our own script averages the atoms' charges, and gives any maximum of the density on a bond between two like atoms of a non-metal or metalloid to those atoms.", "The remaining notes are on the crystal's structure and ground state.", "The gap of a halide in r²SCAN is typically 25 to 35% too narrow, by our tests."], "values": {"mean_charges_e": {"Ba": 1.65, "Sr": 1.7, "Cl": -0.82, "F": -0.86}, "mean_basin_volumes_Å3": {"Ba": 23.4, "Sr": 17.6, "Cl": 30.3, "F": 14.0}}, "structure": {"cell": {"a": 4.266, "c": 7.128}, "sites": [["Ba", "1a", 0, 0, 0], ["Sr", "1b", 0.5, 0.5, 0.4043], ["Cl", "1a", 0, 0, 0.5506], ["Cl", "1b", 0.5, 0.5, 0.8419], ["F", "2c", 0.5, 0, 0.2163]], "relaxed_in": "r²SCAN", "starting_structure": "a calculated one from the Open Quantum Materials Database"}, "ground_state": {"method": "r²SCAN", "program": "our DFT code", "energy_above_hull_meV_per_atom": 14, "magnetic_order": "none"}, "run_times": {"this_property": ["Our DFT code, r²SCAN single point with Bader charges (6 atoms, 294 k-points): 10 s on 4 vCPUs (Intel Xeon)."]}}